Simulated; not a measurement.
{"film": "amorphous Hf₂Si₂O₅N₂", "guest": "Au", "method": "Plane-wave PAW DFT in our DFT code, at Γ, in fixed periodic cells with one added atom of the guest. Many starts were proposed by a learned potential, and r²SCAN found every structure here, with a cutoff of 330 eV, coarse grids and a held total spin. Energies are single points at those structures, with a free spin and the program's search for lower electronic states, in r²SCAN, r²SCAN+rVV10 and PBEsol at 570 eV, and in HSE06 and DD-PBE0 at 510 eV. (The cutoffs are smooth, and the program's warnings quote their upper ends, 10% higher.) Another method may prefer another site, spin or path than r²SCAN's. DD-PBE0 is PBE0 with 1/ε∞ of exact exchange, here 0.27. A full shell with a wide gap was tested for a magnetic state only in r²SCAN. There is no spin–orbit coupling, and no thermal or zero-point term. A cell's highest filled and lowest empty Kohn–Sham levels are given where they lie at the guest, shifted for its images, which can put them outside the gap.", "cells": "The film is modelled by 6 periodic cells, with no surface, which were chosen from 12 for a low energy, a wide gap and few dangling bonds. First the learned potential PET-MAD-S 1.6 quenched them from the melt at a median rate of about 70 K/ps, with springs to keep hot anions from pairing. r²SCAN, in an earlier build of our DFT code, then aged each by keeping whichever of over 100 local disturbances lowered it, and r²SCAN+rVV10 relaxed it to zero stress. This record uses 2 of them.", "check_against_measurements": "We found no measured energy of solution or charge level to check these against. Ten ions' bonds in silica, two silicate glasses and As₂Se₃ were a mean of 3.7% from those in X-ray absorption, and mostly too long, which missed our mark of 3%. The measured ions have compensating charges nearby, which these lack, and six are in a glass of another composition.", "known_errors": "Cells scatter by a median 0.14 eV, and in 10 trials another seed's first search moved the stablest energy by a mean of 0.15 eV (each about 6% of a typical one), and at worst by 0.65 eV. In cells four times as large, 9 energies at charge +1 moved by a mean of 0.02 eV (about 1%), 16 at +2 by 0.10 eV (2%), and 10 at higher charges by 0.25 eV (5%), and at worst by 0.53 eV. About a tenth of charged sites have a potential that is centred away from the guest, and can be further off. VASP's r²SCAN, at the same structures, differed from 21 energies of solution by a mean of 0.04 eV (1.5%). A search twice as hard found a site over 0.1 eV lower for 16 of 81 charges, and ended that much higher for 3. Real films have rarer and deeper sites, and other defects, than a few small cells do, and their density may differ.", "film_alone": {"atoms_in_a_cell": {"Hf": 20, "N": 20, "O": 50, "Si": 20}, "density_g_per_cm3": 6.31, "r²SCAN_permittivity_at_Γ_as_a_median_of_three_cells": {"static": 11.9, "optical": 3.76}, "gap_at_Γ_eV": {"r²SCAN": 3.48, "r²SCAN+rVV10": 3.44, "PBEsol": 3.03, "HSE06": 4.38, "DD-PBE0": 5.3}}, "definitions": "An energy of solution is that of moving one atom from its own crystal (fcc Au, relaxed in each semilocal method on a dense mesh), or from the vacuum, to the lowest site found in a cell. Any electrons go to or from the middle of that method's gap. A real contact sets another Fermi level, and each eV higher adds the charge × 1 eV, so a negative energy needn't mean that the metal dissolves. A charge is the whole cell's, and needn't be the guest's oxidation state. Its images are corrected by Kumagai and Oba's scheme. Charges from −1 to +3 were tried. A learned potential relaxed over 100 starts in a cell, in its voids and its bonds, and at each charge r²SCAN relaxed the lowest few and some others. The guest replaces no atom, so a slow reaction with the film could end lower. A charge has values only if r²SCAN leaves no loose electron, hole or spin in the film in at least half of the cells, though the film's own bonds may take up or give a pair of electrons. A level under 0 or over the gap lies in a band. Two of the film's atoms count as bonded up to 0.33 Å over their covalent radii's sum, unless both are Si, Ge, B or P and they share two or more N, O or C neighbours. A bond is listed as broken or made only if their distance also changes by over 0.5 Å, and a metal's contacts with metals, Si or Ge aren't listed.", "stablest_charge_at_mid-gap": {"r²SCAN": "−1", "r²SCAN+rVV10": "−1", "PBEsol": "+1", "HSE06": "+1", "DD-PBE0": "+1"}, "its_mean_energy_of_solution_eV": {"from_its_crystal": {"r²SCAN": 1.64, "r²SCAN+rVV10": 1.5, "PBEsol": 1.67}, "from_the_free_atom": {"r²SCAN": -1.79, "r²SCAN+rVV10": -2.32, "PBEsol": -2.06, "HSE06": -1.2, "DD-PBE0": -1.25}}, "references'_moments_μB": {"the_free_atom": 1.0}, "mean_charge_levels_over_the_valence_edge_eV": {"r²SCAN": {"+3/+2": 0.06, "+2/+1": 0.51, "+1/−1": 1.69}, "r²SCAN+rVV10": {"+3/+2": 0.06, "+2/+1": 0.51, "+1/−1": 1.68}, "PBEsol": {"+3/+2": -0.04, "+2/+1": 0.37, "+1/−1": 1.54}, "HSE06": {"+3/+2": 0.57, "+2/+1": 1.04, "+1/−1": 2.41}, "DD-PBE0": {"+3/+2": 1.03, "+2/+1": 1.51, "+1/−1": 2.91}}, "methods_agree_on": {"the_stablest_charge": false, "the_sign_from_its_crystal": true, "the_sign_from_the_free_atom": true}, "by_charge": {"−1": {"mean_from_its_crystal_eV": {"r²SCAN": 1.64, "r²SCAN+rVV10": 1.5, "PBEsol": 1.71}, "mean_from_the_free_atom_eV": {"r²SCAN": -1.79, "r²SCAN+rVV10": -2.32, "PBEsol": -2.02, "HSE06": -0.75, "DD-PBE0": -0.73}, "r²SCAN_lowest_sites": {"cell 1": {"from_its_crystal_eV": 2.16, "charge_correction_in_that_eV": 0.14, "film's_bonds_changed": {"broken": {"Hf–O": 3, "Hf–N": 1}, "made": {"Hf–O": 3, "Hf–N": 1}}, "neighbours_Å": "Hf 2.74, Hf 2.77, Si 2.85, Hf 2.97", "guest's_Bader_charge_e": -0.58, "cell's_moment_μB": 0, "atoms_within_3.6_Å_of_the_guest_xyz": "Hf 1.24 1.63 -1.82; Hf -1.54 -2.12 -0.90; O 1.86 -0.79 1.94; O -1.90 -1.74 1.10; Si 2.13 0.78 1.72; O 2.51 1.34 0.20; N -2.35 1.64 0.22; O 0.21 -2.94 -0.08; O -0.36 -1.53 -2.50; Hf 2.00 -2.15 0.46; O 0.92 1.78 2.19; O 0.00 3.05 -0.33; Si -1.45 2.54 -0.95; N -2.62 -0.52 -1.61; N -0.98 1.80 -2.39; N -1.75 0.55 2.78; Si -1.79 -1.12 2.59; O 2.29 -1.93 -1.59; Si -3.42 0.50 -0.57; Si -2.23 1.92 1.92"}, "cell 2": {"from_its_crystal_eV": 1.12, "charge_correction_in_that_eV": 0.15, "film's_bonds_changed": {"broken": {"Hf–O": 1}, "made": {"Hf–O": 1}}, "neighbours_Å": "O 2.61, Hf 2.63, Hf 2.94, Hf 3.41", "guest's_Bader_charge_e": -0.54, "cell's_moment_μB": 0, "highest_filled_level": {"over_the_film's_valence_edge_eV": 0.68, "share_on_the_guest": 0.47}, "atoms_within_3.6_Å_of_the_guest_xyz": "O -1.85 1.20 -1.40; Hf 1.27 -1.92 1.28; O 0.28 2.61 -0.68; Hf 2.73 0.47 -0.98; O 2.76 -0.55 1.01; O -0.12 2.25 2.03; Si -1.06 2.63 -1.53; O 0.36 -2.71 -1.73; Si -2.25 -0.09 -2.34; N -0.73 -0.38 -3.16; O -2.47 1.17 1.80; N -2.20 -1.73 -1.75; O 2.53 2.18 0.38; N -0.40 -3.19 1.02; Hf -2.25 -2.56 0.08; Si -0.79 -2.06 -2.67; O 0.29 -1.65 3.04; O -3.36 -1.02 0.75"}}}, "0": {"mean_from_its_crystal_eV": {"r²SCAN": 2.31, "r²SCAN+rVV10": 2.18, "PBEsol": 2.4}, "mean_from_the_free_atom_eV": {"r²SCAN": -1.11, "r²SCAN+rVV10": -1.64, "PBEsol": -1.33, "HSE06": -0.35, "DD-PBE0": -0.36}, "r²SCAN_lowest_sites": {"cell 1": {"from_its_crystal_eV": 2.88, "film's_bonds_changed": {"broken": {"Hf–O": 3, "Hf–N": 1}, "made": {"Hf–O": 3, "Hf–N": 1}}, "neighbours_Å": "O 2.59, N 2.60, Hf 2.84, Hf 2.85", "guest's_Bader_charge_e": -0.13, "cell's_moment_μB": 1.0, "guest's_Hirshfeld_moment_μB": 0.38, "highest_filled_level": {"over_the_film's_valence_edge_eV": 0.83, "share_on_the_guest": 0.38}, "lowest_empty_level": {"over_the_film's_valence_edge_eV": 1.49, "share_on_the_guest": 0.4}, "atoms_within_3.6_Å_of_the_guest_xyz": "O 1.78 -0.80 1.71; N -2.11 1.51 0.20; O -1.71 -1.80 1.05; Hf -1.40 -2.27 -0.97; Hf 1.43 1.59 -1.88; Si 2.24 0.73 1.63; O 2.61 1.24 0.10; O -0.15 -1.56 -2.46; Si -1.25 2.46 -0.97; O 0.36 -2.91 -0.10; O 1.06 1.74 2.12; N -2.42 -0.61 -1.62; O 0.19 2.99 -0.36; N -0.78 1.73 -2.41; N -1.57 0.47 2.77; Hf 2.21 -2.31 0.43; Si -1.62 -1.20 2.56; Si -3.24 0.40 -0.58; Si -2.05 1.83 1.91; O 2.46 -2.00 -1.59; Hf -1.09 0.01 -3.40"}, "cell 2": {"from_its_crystal_eV": 1.75, "film's_bonds_changed": "none", "neighbours_Å": "N 2.25, Hf 2.90", "guest's_Bader_charge_e": -0.2, "cell's_moment_μB": 1.0, "guest's_Hirshfeld_moment_μB": 0.55, "highest_filled_level": {"over_the_film's_valence_edge_eV": 1.14, "share_on_the_guest": 0.54}, "lowest_empty_level": {"over_the_film's_valence_edge_eV": 2.45, "share_on_the_guest": 0.52}, "atoms_within_3.6_Å_of_the_guest_xyz": "N -0.12 -0.44 2.20; Hf -1.19 2.64 -0.15; Hf -1.40 -2.17 1.68; O -0.45 2.51 1.89; O 0.13 -3.15 0.81; Si 1.47 -0.61 2.86; O -2.63 1.72 0.98; Hf -1.68 0.97 2.68; O 0.74 3.28 -0.22; O -2.77 -0.64 1.89; O 2.76 0.26 -2.17"}}}, "+1": {"mean_from_its_crystal_eV": {"r²SCAN": 1.74, "r²SCAN+rVV10": 1.57, "PBEsol": 1.67}, "mean_from_the_free_atom_eV": {"r²SCAN": -1.69, "r²SCAN+rVV10": -2.24, "PBEsol": -2.06, "HSE06": -1.2, "DD-PBE0": -1.25}, "r²SCAN_lowest_sites": {"cell 1": {"from_its_crystal_eV": 2.36, "charge_correction_in_that_eV": 0.13, "film's_bonds_changed": {"broken": {"Hf–O": 3, "Hf–N": 1}, "made": {"Hf–O": 4, "Hf–N": 1}}, "neighbours_Å": "N 2.06, O 2.19, O 2.58", "guest's_Bader_charge_e": 0.39, "cell's_moment_μB": 0, "atoms_within_3.6_Å_of_the_guest_xyz": "N 1.81 -0.55 -0.83; O -2.03 0.82 -0.05; O 0.40 -0.27 2.53; O -0.44 -2.17 -1.52; Si -1.90 1.31 -1.59; O -0.47 1.87 -2.08; Hf 1.50 1.01 -2.21; O -1.45 -2.33 1.40; Si 1.67 0.74 2.53; Si 3.13 0.06 0.05; O 1.61 2.17 1.77; N 2.89 -0.07 1.71; Hf 1.63 -2.17 -2.20"}, "cell 2": {"from_its_crystal_eV": 1.11, "charge_correction_in_that_eV": 0.04, "film's_bonds_changed": {"broken": {"Hf–O": 3, "Hf–N": 1, "Si–O": 2}, "made": {"Hf–O": 4, "Si–O": 2}}, "neighbours_Å": "N 2.05, O 2.05", "guest's_Bader_charge_e": 0.35, "cell's_moment_μB": 0, "atoms_within_3.6_Å_of_the_guest_xyz": "N 1.60 -1.24 0.29; O -1.75 0.98 -0.41; N -0.31 0.31 -2.74; O -0.58 -2.69 1.46; O 2.21 0.49 2.15; Hf 1.24 -1.71 2.30; Hf -1.49 -1.34 -2.45; O -2.27 -2.12 -0.59; Si -2.03 2.44 0.16; O 0.07 -2.55 -1.95; O -0.74 3.05 0.90; Hf 3.28 0.02 0.49; O -2.67 -1.15 1.90; O 2.27 -0.62 -2.56; Hf 2.10 -2.57 -1.24"}}}, "+2": {"mean_from_its_crystal_eV": {"r²SCAN": 2.97, "r²SCAN+rVV10": 2.79, "PBEsol": 2.81}, "mean_from_the_free_atom_eV": {"r²SCAN": -0.46, "r²SCAN+rVV10": -1.03, "PBEsol": -0.92, "HSE06": -0.04, "DD-PBE0": -0.11}, "r²SCAN_lowest_sites": {"cell 1": {"from_its_crystal_eV": 3.36, "charge_correction_in_that_eV": 0.29, "film's_bonds_changed": {"broken": {"Hf–N": 1, "Si–N": 1, "Si–O": 1}, "made": {"Si–N": 1, "Si–O": 1}}, "neighbours_Å": "N 2.05, O 2.13, O 2.35, N 2.40", "guest's_Bader_charge_e": 0.76, "cell's_moment_μB": 1.0, "guest's_Hirshfeld_moment_μB": 0.46, "highest_filled_level": {"over_the_film's_valence_edge_eV": 0.07, "share_on_the_guest": 0.36}, "lowest_empty_level": {"over_the_film's_valence_edge_eV": 1.01, "share_on_the_guest": 0.45}, "atoms_within_3.6_Å_of_the_guest_xyz": "N 0.18 -1.83 -0.90; O 0.14 1.89 0.98; O 1.89 -0.22 1.37; N -2.18 0.88 -0.48; O 1.04 -0.22 -2.79; O -0.30 2.03 -2.21; O -2.47 -1.73 0.27; Si 1.06 -1.77 -2.32; Si 1.53 -1.65 2.20; Si -1.87 1.49 -2.05; Hf -1.84 2.31 1.23; O 0.06 -1.29 2.96; Hf 1.83 1.79 2.05; Si -3.32 -0.35 -0.03; Hf -1.25 -3.12 -0.49; O -1.74 0.82 2.87; Si 0.56 1.19 -3.31"}, "cell 2": {"from_its_crystal_eV": 2.58, "charge_correction_in_that_eV": 0.36, "film's_bonds_changed": {"broken": {"Hf–O": 3, "Hf–N": 1, "Si–O": 2}, "made": {"Hf–O": 4, "Si–O": 2}}, "neighbours_Å": "O 2.04, N 2.06, N 2.36", "guest's_Bader_charge_e": 0.59, "cell's_moment_μB": 1.0, "guest's_Hirshfeld_moment_μB": 0.36, "highest_filled_level": {"over_the_film's_valence_edge_eV": -0.66, "share_on_the_guest": 0.25}, "lowest_empty_level": {"over_the_film's_valence_edge_eV": 0.32, "share_on_the_guest": 0.35}, "atoms_within_3.6_Å_of_the_guest_xyz": "O -1.79 0.94 -0.24; N 1.55 -1.26 0.51; N -0.27 0.20 -2.33; Hf -1.55 -1.52 -2.20; O 0.05 -2.65 -1.66; Si -2.06 2.38 0.42; O -2.29 -2.21 -0.31; O -0.74 2.90 1.18; O -0.57 -2.67 1.71; O 2.15 0.39 2.42; O 2.29 -0.71 -2.24; Hf 3.27 -0.07 0.77; Hf 1.25 -1.81 2.58; Si 1.20 -0.07 -3.25; Si -0.34 1.91 -2.94; Hf 2.11 -2.68 -0.95"}}}, "+3": {"mean_from_its_crystal_eV": {"r²SCAN": 4.65, "r²SCAN+rVV10": 4.44, "PBEsol": 4.36}, "mean_from_the_free_atom_eV": {"r²SCAN": 1.22, "r²SCAN+rVV10": 0.62, "PBEsol": 0.63, "HSE06": 1.58, "DD-PBE0": 1.51}, "r²SCAN_lowest_sites": {"cell 1": {"from_its_crystal_eV": 4.72, "charge_correction_in_that_eV": 0.83, "film's_bonds_changed": {"broken": {"Hf–N": 1, "Si–N": 1, "Si–O": 1}, "made": {"Hf–O": 1, "Si–N": 1, "Si–O": 1}}, "neighbours_Å": "O 2.03, N 2.03, O 2.06, N 2.13", "guest's_Bader_charge_e": 1.07, "cell's_moment_μB": 0, "lowest_empty_level": {"over_the_film's_valence_edge_eV": 0.84, "share_on_the_guest": 0.38}, "atoms_within_3.6_Å_of_the_guest_xyz": "O 0.11 1.80 0.93; N 0.16 -1.76 -1.00; O 1.70 -0.32 1.13; N -1.93 0.70 -0.58; O -2.38 -1.84 0.19; O -0.20 1.99 -2.30; Si 1.50 -1.73 2.07; O 1.14 -0.22 -2.87; Si -1.75 1.42 -2.16; Si 1.10 -1.77 -2.40; O 0.05 -1.38 2.88; Hf -1.92 2.27 1.17; Hf 1.84 1.79 1.97; Si -3.20 -0.46 -0.12; O -1.72 0.74 2.78; Hf -1.13 -3.23 -0.56"}, "cell 2": {"from_its_crystal_eV": 4.59, "charge_correction_in_that_eV": 0.81, "film's_bonds_changed": {"broken": {"Hf–O": 3, "Hf–N": 1, "Si–O": 2}, "made": {"Hf–O": 4, "Si–O": 2}}, "neighbours_Å": "O 2.04, N 2.06, N 2.35", "guest's_Bader_charge_e": 0.59, "cell's_moment_μB": 2.0, "guest's_Hirshfeld_moment_μB": 0.35, "highest_filled_level": {"over_the_film's_valence_edge_eV": -0.88, "share_on_the_guest": 0.23}, "atoms_within_3.6_Å_of_the_guest_xyz": "O -1.78 0.97 -0.24; N 1.53 -1.28 0.51; N -0.28 0.22 -2.33; Hf -1.54 -1.52 -2.20; O 0.05 -2.66 -1.65; Si -2.00 2.42 0.37; O -2.30 -2.20 -0.30; O -0.59 -2.65 1.73; O 2.11 0.41 2.41; O 2.30 -0.65 -2.24; O -0.81 2.91 1.29; Hf 3.22 -0.06 0.74; Hf 1.22 -1.78 2.60; Si 1.20 -0.04 -3.25; Si -0.34 1.93 -2.92; Hf 2.11 -2.69 -0.93"}}}}, "doubts": ["Some of these results are doubtful; see the notes after them."], "notes_on_the_results": {"doubts": ["No lower charge than the stablest was tried.", "At charge −1 in cell 1, the film ends 0.13 eV lower in r²SCAN once the guest is taken out again, and that gain isn't counted.", "At charge 0 in cell 1, the film ends 0.13 eV lower in r²SCAN once the guest is taken out again, and that gain isn't counted.", "At charge +1 in cell 1, the film ends 0.13 eV lower in r²SCAN once the guest is taken out again, and that gain isn't counted.", "At charge +3 in cell 2, in r²SCAN, r²SCAN+rVV10, PBEsol and HSE06, a hole lies in the film, or in a new bond between its anions.", "At charge +3 in cell 2, in DD-PBE0, much of the spin lies in the film, away from the guest."]}, "run_times": ["the guest's starting places, by geometry alone, 2 runs: 9 to 13 s each on 4 vCPUs (AMD EPYC 9755).", "relaxations with a learned potential, and not DFT, 20 runs (111 atoms): 7 to 47 s each on one shared H100.", "relaxations at each charge, in r²SCAN at the searches' cutoff, in our DFT code, 2 runs (111 atoms): 137 to 146 s each on one H100.", "single points in r²SCAN, then r²SCAN+rVV10, then PBEsol, with the search for lower states, in our DFT code, 12 runs (110 to 111 atoms): 100 to 719 s each on 8 vCPUs (AMD EPYC, AMD EPYC 9755).", "single points in HSE06, then DD-PBE0, with the search for lower states, in our DFT code, 2 runs (110 atoms): 17 to 23 s each on one H200.", "relaxations at each charge, in r²SCAN at the searches' cutoff, in our DFT code, 2 runs (111 atoms): 607 to 789 s each on 4 vCPUs (AMD EPYC 9755).", "single points in HSE06, then DD-PBE0, with the search for lower states, in our DFT code, 10 runs (111 atoms): 18 to 71 s each on one H100.", "relaxations of the film with the guest taken out, in r²SCAN at the searches' cutoff, in our DFT code, 2 runs (110 atoms): 444 to 695 s each on 4 vCPUs (AMD EPYC 9755).", "single points in r²SCAN, with the search for lower states, in our DFT code, 2 runs (110 atoms): 320 to 494 s each on 8 vCPUs (AMD EPYC 9755).", "the free atom in r²SCAN, in our DFT code (1 atoms): 26 s on 8 vCPUs (AMD EPYC).", "the free atom in r²SCAN+rVV10, in our DFT code (1 atoms): 33 s on 8 vCPUs (AMD EPYC).", "the free atom in PBEsol, in our DFT code (1 atoms): 16 s on 8 vCPUs (AMD EPYC).", "the free atom in HSE06, in our DFT code (1 atoms): 22 s on 8 vCPUs (AMD EPYC).", "the free atom in DD-PBE0, in our DFT code (1 atoms): 37 s on 8 vCPUs (AMD EPYC 9755).", "the guest's own crystal, relaxed in r²SCAN, in our DFT code (1 atoms): 10 s on 8 vCPUs (AMD EPYC).", "the guest's own crystal, relaxed in r²SCAN+rVV10, in our DFT code (1 atoms): 11 s on 8 vCPUs (AMD EPYC).", "the guest's own crystal, relaxed in PBEsol, in our DFT code (1 atoms): 8 s on 8 vCPUs (AMD EPYC)."]}